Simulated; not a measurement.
{"formula": "Ba2TaS4", "space_group": "I4/mmm", "property": "band gap", "method": {"name": "HSE06, without phonons or spin–orbit coupling", "program": "dft", "known_error": "In our tests HSE06 left no gap in two magnets that are measured to have one of about 1 eV or more."}, "notes": ["The calculation keeps the crystal's symmetry, so it could miss a gap that needs orbitals or charges to order, or atoms to pair.", "Spin–orbit coupling, which is left out, can open a gap in a partly filled 4d or 5d shell.", "An atomic sphere holds only a third to three quarters of a 4d or 5d ion's spin."], "caution": "The crystal's structure or ground state is in some doubt; see the notes after the results.", "structure": {"cell": {"a": 4.781, "c": 15.737}, "sites": [["Ba", "4e", 0, 0, 0.357], ["Ta", "2a", 0, 0, 0], ["S", "4c", 0, 0.5, 0], ["S", "4e", 0, 0, 0.1613]], "relaxed_in": "r²SCAN+rVV10", "starting_structure": "a calculated one from the Alexandria database"}, "values": {"band_gap_eV": 0.0, "sizes_of_the_largest_moments_within_atomic_spheres_μB": {"Ta": 0.28}}, "ground_state": {"method": "r²SCAN+rVV10", "program": "dft", "energy_above_hull_meV_per_atom": 29, "band_gap_eV": 0.0, "band_gap_with_spin_orbit_eV": 0.0, "magnetic_order": "antiferromagnetic"}, "notes_on_the_results": {"notes": ["The remaining notes are on the crystal's structure and ground state.", "Only some starts reach its moments, and DFT often gives such a metal moments that the real one lacks, so this one's may not be real."]}, "run_times": {"this_property": ["HSE06 single point with band energies (14 atoms, 50 k-points, bands at 4 k-points, spin-polarised): 39 s on 16 vCPUs (AMD EPYC).", "HSE06 single point with band energies (14 atoms, 50 k-points, bands at 4 k-points, spin-polarised): 40 s on 32 vCPUs (AMD EPYC).", "PBEsol+U single point, 3 runs (14 atoms, 9 k-points, spin-polarised): 5 to 6 s each on 4 vCPUs (AMD EPYC), summing to 16 s.", "PBEsol+U search for the lowest filling of the orbitals (14 atoms, 9 k-points, spin-polarised, light settings): 50 s on 4 vCPUs (AMD EPYC).", "PBEsol+U single point, 2 runs (14 atoms, 9 k-points, spin-polarised): 5 to 6 s each on 4 vCPUs (AMD EPYC).", "Together these used 37 vCPU-minutes."]}}